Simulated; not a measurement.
{"formula": "Au6Zn", "space_group": "P4/mmm", "property": "optical response and colour of a metal", "method": {"name": "r²SCAN", "program": "dft", "known_error": "In our tests on 21 metals, its reflectance near 633 nm missed the measured one by 4 percentage points in the median, but by 19 to 28 in copper, TiN and AuAl₂, and in an earlier test by 38 in VN."}, "notes": ["The spectrum is that of independent particles, without local fields or spin–orbit coupling. The free electrons' damping isn't calculated, but taken as 0.1 eV. The transitions between bands are smeared by 0.1 eV, and their lifetimes, which would smooth peaks and dips, are left out.", "A reflectance is a flat surface's at normal incidence, and the colour is that of its mirror reflection in daylight. They and ε are means over polarisations. The film is free-standing and has that mean ε, and the sunlight is AM1.5G. The sphere is far smaller than the wavelength, and a value for a range is a mean over photon energy.", "r²SCAN puts the filled d bands of Au too high, so any transitions from them begin too low, in a true metal by some tenths of an eV.", "The lowest plasmon is taken as the first energy at which ε₁ rises through zero with an ε₂ under 2, or under 5 if that zero is sharp."], "caution": "The crystal's structure or ground state is in some doubt; see the notes after the results.", "structure": {"cell": {"a": 3.992, "c": 8.071}, "sites": [["Au", "1a", 0, 0, 0], ["Au", "1d", 0.5, 0.5, 0.5], ["Au", "4i", 0, 0.5, 0.2454], ["Zn", "1b", 0, 0, 0.5]], "relaxed_in": "r²SCAN", "starting_structure": "a calculated one from the Alexandria database"}, "values": {"unscreened_plasma_energy_of_free_electrons_eV": 6.46, "least_unscreened_plasma_energy_over_polarisations_eV": 6.19, "polarisation_of_plasmon_and_onset": "along c", "lowest_plasmon_eV": null, "interband_onset_eV": null, "reflectance_percent": {"450 nm": 51, "550 nm": 70, "633 nm": 80, "650 nm": 82}, "permittivity_at_633_nm": {"ε1": -15, "ε2": 7.7}, "interband_ε2": {"0.5 eV": 75, "0.75 eV": 60, "1 eV": 37, "1.25 eV": 34, "1.5 eV": 17, "2 eV": 7.1, "3 eV": 7.3, "5 eV": 4.5}, "plasmonic_quality_−ε1/ε2_at_633_nm": 1.9, "colour_CIELAB": {"L*": 87, "a*": 1, "b*": 17, "C*": 17}, "sunlight_absorbed_by_an_opaque_piece_percent": 24, "daylight_through_a_10_nm_film_percent": 42, "width_of_hyperbolic_range_eV": 0.0, "absorption_of_a_small_sphere_in_water_um2_per_um3": {"400 to 700 nm": 28, "700 to 1350 nm": 2.2}, "mean_interband_ε2_from_800_to_2500_nm": 43}, "ground_state": {"method": "r²SCAN", "program": "dft", "energy_above_hull_meV_per_atom": 70, "magnetic_order": "none"}, "notes_on_the_results": {"notes": ["The free electrons' plasma energy is 6.46 eV (6.2 across c and 7.0 along c). The plasmon is given for light polarised along c, where the crystal conducts best. That polarisation's ε₁ first rises through zero at 6.13 eV, but with an ε₂ of 3.7 that is too damped to count as a plasmon. With such a loss a zero counts only if its width is under a fifth of its energy, and this one's width is more than that energy. That polarisation has no plasmon up to 22 eV.", "Up to 8 eV, the mean ε₂ of the transitions between bands has a local peak of 7.8 at 3.3 eV. For light polarised along c, the ε₂ of the transitions between bands is already over 1 at 0.3 eV, the lowest energy that is looked at, so no onset is given.", "At 633 nm, depending on the polarisation, it reflects 78% across c and 84% along c, a contrast of 5 points by the unrounded values.", "The absorption of a small sphere of it in water has no strong, clear peak between 0.5 and 5 eV, but rises to 91 μm² per μm³ by 5 eV. The sphere's plasmon needs ε₁ near −3.5 and a small ε₂.", "From 6.40 eV to 6.66 eV, ε₁ is negative for one polarisation and positive for another. But to count as hyperbolic it has to be larger in size than ε₂ in both, and no such range is 0.05 eV wide. Within that stretch it comes nearest at 6.52 eV, where ε is −0.07 + 3.9i across c and 0.22 + 3.7i along c.", "The remaining notes are on the crystal's structure and ground state.", "Another structure of this formula, one from Alexandria in space group R-3m, lies 26 meV per atom below the crystal."]}, "run_times": {"this_property": ["r²SCAN single point with independent-particle optics (7 atoms, 486 k-points, 102 bands, k·p interpolation between the k-points): 1.7 min on 4 vCPUs (Intel Xeon)."]}}